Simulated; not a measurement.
{"formula": "NbRhSi", "space_group": "Pnma", "property": "plasma frequency and Fermi velocity", "method": {"name": "r²SCAN", "program": "The DFT code and BoltzTraP2 26.3.1", "known_error": "In our tests on 28 metals, its plasma frequencies missed the measured ones by 13% in the median and were mostly too high, most of all in the magnets Fe and FeSn, at 1.7 and 2.6 times the measured."}, "notes": ["BoltzTraP2 interpolated the bands from 1344 irreducible k-points. The sums over the Fermi surface are at 300 K, without spin–orbit coupling. The plasma frequency is Drude's, unscreened. All electrons are taken to have one mean free path λ, which isn't calculated. Correlations that make electrons heavier are left out."], "structure": {"cell": {"a": 6.413, "b": 3.747, "c": 7.306}, "sites": [["Nb", "4c", 0.025, 0.25, 0.1736], ["Rh", "4c", 0.1445, 0.25, 0.563], ["Si", "4c", 0.2693, 0.25, 0.876]], "relaxed_in": "r²SCAN", "starting_structure": "a measured one from the Crystallography Open Database"}, "values": {"plasma_frequency_eV": 1.75, "rms_fermi_velocity_1e5_m_per_s": 3.02, "resistivity_times_mean_free_path_1e-16_ohm_m2": 50.7, "lowest_plasma_frequency_eV": 1.64, "highest_plasma_frequency_eV": 1.95, "resistivity_times_mean_free_path_along_best_axis_1e-16_ohm_m2": 41.4, "resistivity_times_mean_free_path_along_worst_axis_1e-16_ohm_m2": 57.8}, "ground_state": {"method": "r²SCAN", "program": "dft", "energy_above_hull_meV_per_atom": 0, "magnetic_order": "none"}, "notes_on_the_results": {"notes": ["The plasma frequency is 1.95 eV along b, 1.64 along c and 1.64 along a, with a root mean square of 1.75.", "The resistivity times λ is 41.4 × 10⁻¹⁶ Ω m² along b, 56.4 along c and 57.8 along a, with a harmonic mean of 50.7."]}, "run_times": {"this_property": ["r²SCAN single point with band energies, 8 runs (12 atoms, 270 k-points): from 11 s (bands at 90 k-points) to 36 s (bands at 672 k-points) on 16 vCPUs (AMD EPYC), summing to 2.7 min.", "BoltzTraP2, band interpolation and Boltzmann transport, 4 runs (12 atoms): from 3 s (6 bands, 212 irreducible k-points) to 7 s (7 bands, 1,344 irreducible k-points) on 4 vCPUs (AMD EPYC), summing to 19 s.", "Together these used 44 vCPU-minutes."]}}